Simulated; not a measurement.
{"formula": "C10H17N3O6", "space_group": "P-1", "property": "band gap", "method": {"name": "HSE06, without phonons or spin–orbit coupling, but for the values that name the coupling", "program": "dft", "known_error": ""}, "notes": ["Coordinates of k are in the reciprocal axes of the conventional cell."], "structure": {"cell": {"a": 6.508, "b": 9.554, "c": 11.487, "alpha": 105.16, "beta": 105.94, "gamma": 102.13}, "sites": [["C", "2i", 0.0819, 0.2281, 0.4193], ["C", "2i", 0.1937, 0.4088, 0.9277], ["C", "2i", 0.217, 0.315, 0.0084], ["C", "2i", 0.2195, 0.8689, 0.7896], ["C", "2i", 0.2504, 0.6861, 0.6058], ["C", "2i", 0.2547, 0.5678, 0.9791], ["C", "2i", 0.278, 0.9452, 0.6118], ["C", "2i", 0.2988, 0.3992, 0.1433], ["C", "2i", 0.3336, 0.644, 0.1096], ["C", "2i", 0.3508, 0.5544, 0.1887], ["H", "2i", 0.1146, 0.257, 0.5222], ["H", "2i", 0.1422, 0.1335, 0.3832], ["H", "2i", 0.1605, 0.3267, 0.3987], ["H", "2i", 0.1103, 0.9594, 0.1361], ["H", "2i", 0.1208, 0.7793, 0.812], ["H", "2i", 0.185, 0.598, 0.6414], ["H", "2i", 0.1747, 0.9727, 0.8188], ["H", "2i", 0.2166, 0.0868, 0.0935], ["H", "2i", 0.1942, 0.645, 0.5013], ["H", "2i", 0.2375, 0.6302, 0.9128], ["H", "2i", 0.2136, 0.0398, 0.6406], ["H", "2i", 0.2407, 0.9051, 0.5082], ["H", "2i", 0.3147, 0.3356, 0.2088], ["H", "2i", 0.3988, 0.8907, 0.8353], ["H", "2i", 0.3787, 0.7666, 0.1493], ["H", "2i", 0.4326, 0.7266, 0.646], ["H", "2i", 0.4573, 0.9773, 0.6635], ["O", "2i", 0.0564, 0.2025, 0.7399], ["O", "2i", 0.0675, 0.4252, 0.7254], ["O", "2i", 0.1701, 0.1718, 0.9701], ["O", "2i", 0.2452, 0.0451, 0.1639], ["O", "2i", 0.4595, 0.5515, 0.3973], ["O", "2i", 0.4499, 0.7658, 0.37], ["N", "2i", 0.102, 0.3414, 0.791], ["N", "2i", 0.1658, 0.8176, 0.6472], ["N", "2i", 0.4255, 0.6291, 0.3285]], "relaxed_in": "r²SCAN+rVV10", "starting_structure": "a measured one from the Crystallography Open Database"}, "values": {"band_gap_eV": 1.88, "gap_type": "direct", "valence_top_at": "zone-boundary point k = (0, 0, 0.5)", "conduction_bottom_at": "zone-boundary point k = (0, 0, 0.5)", "least_direct_gap_eV": 1.88, "band_gap_with_spin_orbit_eV": 1.88}, "ground_state": {"method": "r²SCAN+rVV10", "program": "dft", "energy_above_hull_meV_per_atom": 366, "band_gap_eV": 1.23, "magnetic_order": "none"}, "notes_on_the_results": {"notes": ["The valence bands are as high at the zone-boundary point k = (0, 0.5, −0.5), to within 0.01 eV.", "Spin–orbit coupling doesn't change the gap in r²SCAN on this structure, and so is taken not to change HSE06's.", "The remaining notes are on the crystal's structure and ground state.", "Its volume ends 8% smaller than in the measured structure from which it began. The calculation leaves out thermal and zero-point expansion."]}, "run_times": {"this_property": ["HSE06 single point with band energies (72 atoms, 18 k-points, bands at 6 k-points): 47 s on 32 vCPUs (Intel Xeon).", "r²SCAN single point, 2 runs (72 atoms): 14 s (24 k-points) and 40 s (72 k-points) on 16 vCPUs (Intel Xeon).", "r²SCAN single point with band energies, 2 runs (72 atoms, 24 k-points): 18 s (bands at 59 k-points) and 22 s (bands at 79 k-points) on 16 vCPUs (AMD EPYC).", "r²SCAN+SOC single point with band energies (72 atoms, 24 k-points, with a search for the band edges over many further k-points): 58 s on 16 vCPUs (Intel Xeon).", "Together these used 66 vCPU-minutes.", "Of these, the runs added for a study of the band edges with spin–orbit coupling (methods run: r²SCAN, r²SCAN+SOC) used 41 vCPU-minutes.", "A calculation may also rest on runs that weren't added for it."]}}